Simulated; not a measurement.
{"formula": "BaPt4Ge12", "space_group": "Im-3", "property": "relaxed structure and formation energy", "method": {"name": "r²SCAN", "program": "dft", "known_error": "On alloys and other crystals with few anions or none in our tests, it missed measured formation enthalpies by 0.05 eV per atom and volumes by 1.5% on average. Its competing phases and elements may have used one too. Put on one zero, their energies agreed within 0.13 meV per atom in nine of ten, but about one magnetic run in fifty ended in another state."}, "notes": ["A learned potential took the relaxation's first steps, and DFT finished it. No distortion of lower symmetry was looked for, except any that an order of spins or orbitals brings, so the crystal may be unstable against one.", "The values with spin–orbit coupling rest on a further run, with no atom moved. All the others leave it out.", "The hull is built from a list of measured and predicted phases of these elements, in the same method. Most of those were relaxed by a learned potential and then loosely by DFT, which in a few left the potential's cell as it was.", "In our tests the cohesive energies of 22 transition metals missed by 0.4 eV per atom on average, and a compound carries its elements' errors in proportion.", "The states at the Fermi level are averaged over about 0.1 eV.", "The formation energy is relative to bcc Ba, fcc Pt and diamond Ge.", "Our list of phases has no other structure of this formula, so none was compared."], "structure": {"cell": {"a": 8.717}, "sites": [["Ba", "2a", 0, 0, 0], ["Pt", "8c", 0.25, 0.25, 0.25], ["Ge", "24g", 0, 0.1518, 0.3566]], "relaxed_in": "r²SCAN", "before_relaxation": {"source": "a calculated one from the Materials Project", "space_group": "Im-3", "cell": {"a": 8.723}, "sites": [["Ba", "2a", 0, 0, 0], ["Pt", "8c", 0.25, 0.25, 0.25], ["Ge", "24g", 0, 0.1524, 0.3568]]}}, "values": {"formation_energy_eV_per_atom": -0.368, "energy_above_hull_meV_per_atom": 11, "cohesive_energy_eV_per_atom": 4.56, "band_gap_eV": 0.0, "states_at_fermi_level_per_eV_per_atom": 0.51, "unenhanced_sommerfeld_coefficient_mJ_per_K2_per_mol_of_atoms": 1.2, "density_g_per_cm3": 8.97, "volume_Å3_per_atom": 19.48, "magnetic_order": "none", "formation_energy_with_spin_orbit_eV_per_atom": -0.362, "band_gap_with_spin_orbit_eV": 0.0, "states_at_fermi_level_with_spin_orbit_per_eV_per_atom": 0.48, "dimensions_of_bonding": 3, "is_polar": false, "nearest_neighbours_Å": {"Ge–Ge": 2.5, "Pt–Ge": 2.52, "Ba–Ge": 3.38}, "neighbours": {"Ba": "12 Ge at 3.38 Å", "Pt": "6 Ge at 2.52 Å [octahedron, angles 81 to 99°]", "Ge": "2 Ge at 2.50 and 2.65 Å, 2 Pt at 2.52 Å and 1 Ba at 3.38 Å [4 more Ge at 3.28 Å]"}, "shortest_distances_of_other_pairs_Å": {"Ba–Pt": 3.77}, "lowest_mixture_of_other_formulas": [{"formula": "Pt2Ge3", "space_group": "Pnma", "share_of_atoms": 0.441, "formation_energy_eV_per_atom": -0.408, "structure_is_from": "the Materials Project"}, {"formula": "BaPtGe3", "space_group": "I4mm", "share_of_atoms": 0.294, "formation_energy_eV_per_atom": -0.676, "structure_is_from": "the Materials Project"}, {"formula": "Ge", "share_of_atoms": 0.265}], "energy_above_that_mixture_meV_per_atom": 11}, "measured": ["The measured Debye temperature is 247 K, from the low-temperature heat capacity, on a polycrystal (Bauer et al., arXiv:0710.0738, 2007).", "The measured electron–phonon coupling is about 0.7, by McMillan's formula from the critical temperature, on a polycrystal (Bauer et al., arXiv:0710.0738, 2007).", "The measured superconducting critical temperature is 5.35 K, from the heat capacity, on a polycrystal (Bauer et al., arXiv:0710.0738, 2007).", "The measured Sommerfeld coefficient is 42 mJ/K² per mole of formula units, at a low temperature, from the heat capacity, on a polycrystal (Bauer et al., arXiv:0710.0738, 2007).", "Measured: Sommerfeld coefficient 2.47 mJ/(K² mol of atoms) (at a low temperature, from the heat capacity, on a polycrystal).", "Measured: Sommerfeld coefficient 2.47 mJ/(K²·mol of atoms) (filled skutterudite, specific heat).", "Measured: band gap 0 eV (filled skutterudite, a metal, no gap)."], "notes_on_the_results": {"notes": ["The relaxed crystal is itself among the listed phases, one from the Materials Project, and the Materials Project or the COD lists a sample in its space group.", "No lower state came from starting with parallel or opposed spins."]}, "run_times": {"relaxation_and_ground_state": ["r²SCAN single point, 6 runs (17 atoms): from 8 s (3×3×3 k-mesh, spin-polarised) to 22 s (256 k-points) on 4 vCPUs, summing to 86 s.", "r²SCAN single point, 6 runs (spin-polarised, light settings): from 13 s to 21 s (both of those: 17 atoms, 5×5×5 k-mesh) on 16 vCPUs (AMD EPYC), summing to 1.7 min.", "r²SCAN relaxation (17 atoms, 5×5×5 k-mesh, 5 steps): 9 s on 16 vCPUs (AMD EPYC).", "r²SCAN single point with band energies (17 atoms, 6×6×6 k-mesh, bands at 59 k-points): 13 s on 16 vCPUs (AMD EPYC).", "r²SCAN single point with density of states (17 atoms, 4×4×4 k-mesh, 8×8×8 k-mesh for the density of states): 9 s on 16 vCPUs (AMD EPYC).", "r²SCAN+SOC single point with density of states (17 atoms, 4×4×4 k-mesh, 8×8×8 k-mesh for the density of states): 25 s on 16 vCPUs (AMD EPYC).", "Together these used 48 vCPU-minutes."]}}